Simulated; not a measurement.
{"formula": "NaPrO2", "space_group": "I4_1/amd", "property": "electric field gradients and quadrupole couplings", "method": {"name": "r²SCAN", "program": "our DFT code", "known_error": "In our tests on 74 crystals, 83 quadrupole couplings of various elements lay typically 10% from the measured ones, and within 25% four times in five, though small ones can be far off."}, "notes": ["The gradients are for atoms at rest. Vzz is the tensor's principal value of largest size. A coupling is the size of eQVzz/h, for the isotope's tabulated quadrupole moment Q (Stone, IAEA, INDC(NDS)-0833, 2021).", "Any hyperfine field from the 4f moments of Pr is left out.", "The remaining notes are on the crystal's structure and ground state.", "Pr is calculated as trivalent, with its 4f electrons held in the core, so their moment and levels are left out. Its PAW file is pslibrary's, regenerated with an added f projector that was set by agreement with VASP.", "Pr's filled 4f level can really lie above the anions' bands, and narrow the gap greatly.", "The gap in r²SCAN is usually too narrow, unless a real 4f level lies inside it."], "caution": "The crystal's structure or ground state is in some doubt; see the notes after the results.", "values": {"sites": {"Na": {"Vzz_1e21_V_per_m2": 2.16, "asymmetry": 0.0, "Vzz_axis": "along c", "isotope": "23Na", "quadrupole_coupling_size_MHz": 5.43, "highest_NQR_line_MHz": 2.71}, "Pr": {"Vzz_1e21_V_per_m2": null}, "O": {"Vzz_1e21_V_per_m2": -1.85, "asymmetry": 0.79, "isotope": "17O", "quadrupole_coupling_size_MHz": 1.15, "highest_NQR_line_MHz": 0.314}}}, "structure": {"origin_choice": 2, "cell": {"a": 4.784, "c": 11.135}, "sites": [["Na", "4a", 0, 0.75, 0.125], ["Pr", "4b", 0, 0.25, 0.375], ["O", "8e", 0, 0.25, 0.156]], "relaxed_in": "r²SCAN", "starting_structure": "a calculated one from the Materials Project"}, "ground_state": {"method": "r²SCAN", "program": "our DFT code", "energy_above_hull_meV_per_atom": 0, "magnetic_order_without_4f_moments": "none"}, "notes_on_the_results": {"notes": ["In 10²¹ V/m², Vzz comes out as −0.38 (asymmetry 0.00) at Pr. That isn't given as a value, since the 4f electrons are frozen as a round shell, which leaves out their own gradient.", "The remaining notes are on the crystal's structure and ground state.", "Learned potentials relaxed some other structures of this formula and put them higher, and DFT didn't calculate them, so one may still be lower."]}, "run_times": {"this_property": ["Our DFT code, r²SCAN single point with electric field gradients (8 atoms, 288 k-points): 5 s on 4 vCPUs (AMD EPYC)."]}}